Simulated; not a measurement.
{"step": "CCCC* → CCC* + C*", "face": "Mo(110)", "about": "Part of a survey of atoms and small clusters of C, B, Si and P, some with N or O, which a precursor or co-reactant might leave in the thermal atomic layer deposition of Mo on itself. The slab was cut from the crystal at rev-vdW-DF2's lattice (a = 3.149 Å), and is 6.7 Å thick, with its lowest 50% of atoms held. In rev-vdW-DF2's tests of this slab with Cl, CO and an adatom, a finer k-mesh than the energies' moved an energy of adsorption by up to 0.03 eV (1.5%), a wider cell (where the site was the same) by 0.02 eV (0.8%), and more held layers by 0.02 eV (0.9%), where the percentages are of those energies' mean size. ", "method": "Plane-wave PAW DFT in our DFT code. rev-vdW-DF2 made the structures and vibrations, from starts that learned potentials proposed, and r²SCAN+rVV10, optB88-vdW and RPBE are single points on those structures. optB88-vdW is close kin to rev-vdW-DF2, so their agreement shows little, and RPBE has no dispersion, so it binds large fragments too weakly. A star marks what is adsorbed. Each fragment is alone in its cell on a clean face, where a film that grows is crowded and rough. Energies are electronic, with no zero-point energy unless they say so. The slab is Mo64, with its lowest 32 atoms held, in a cell of 1.12 nm² by 22.5 Å, with a dipole correction. Its k-mesh is 2×2 shifted for structures and 3×3 for energies, which are extrapolated from a Gaussian smearing of 0.2 eV. Each energy had a search for lower electronic states. rev-vdW-DF2's also tested for a magnet, and the other methods have spin only where it found one. Wavenumbers are with the slab held still, so by the reduced mass the stretch of a bond to one of its atoms is too low, by up to about half where that atom is much the lighter. Reactants and products are each at their lowest found, and apart, from runs that aren't among those timed here. Atoms count as bonded within 1.22 times the sum of their covalent radii plus 0.1 Å, and hollows of different stacking aren't told apart.", "search": "The learned potential PET-MAD began 18 scans and 40 guesses with the bonds half made, and refined the lowest, which it also tried at 24 other places. Another learned potential climbed from 32 copies of the lowest tops. DFT tried 2 of the lowest paths, and a lower one may exist. Moves between sites and conformers are taken to be faster than the step. One calculator jumped between all these structures, which is the likely cause of any warning on its trajectory's energy.", "known_errors": ["Against 15 barriers of small molecules on Ru, Rh, Ir and NiAl, derived from measurements (three are those of functionals that match molecular beams, one of them RPBE), the mean absolute error was 0.41 eV (46% of the mean size) in rev-vdW-DF2, 0.50 (55%) in r²SCAN+rVV10, 0.35 (39%) in optB88-vdW and 0.16 (18%) in RPBE. On average rev-vdW-DF2 put the 7 from the gas 0.56 eV (77%) too low, the 5 splittings on the surface 0.29 eV (31%) too low and the 3 recombinations 0.28 eV (22%) too high. In rev-vdW-DF2, 29 differences between them of over 0.2 eV (0.87 on average) were 58% off, and 86% had the right sign. So rev-vdW-DF2 missed our pass mark (0.2 eV and 25%, with differences under 50% off and 85% right in sign). RPBE met it. Trends between faces are barely tested. No measured case had a halogen, a precursor or a large ligand, or was on Mo or a silicide.", "No measured case had B, Si, P, a bare cluster or a C–C scission, and the error in an energy of formation grows with each atom.", "A random 162 steps were searched again on PET-MAD alone, about three times as hard and from another seed. In rev-vdW-DF2 its top was over 0.1 eV lower (about 14% of a typical barrier) in 24, and that much higher in 11. Only 10 of the lower ones were converged saddles that lead to the products, and those were at most 0.5 eV lower.", "As a test of the program alone, VASP made r²SCAN+rVV10 single points on the same structures for 1099 steps of smaller fragments without spin. Its barriers differed from our DFT code's by a mean 0.004 eV (0.6% of their mean size), and by at most 0.03."], "outcome": "The top is a saddle that was converged on DFT's forces, with a negative curvature along its mode. DFT relaxations from its two sides gave the structures before and after it. Those could stop at 0.05 eV/Å, so either may be a shelf and no true minimum.", "top_above_the_reactants_eV": {"rev-vdW-DF2": 1.38, "r²SCAN+rVV10": 1.48, "optB88-vdW": 1.41, "RPBE": 1.4, "range": "0.10 eV, 7% of their mean size (0.10 eV without RPBE)"}, "reaction_energy_eV": {"rev-vdW-DF2": -0.03, "r²SCAN+rVV10": -0.05, "optB88-vdW": -0.02, "RPBE": 0.06, "range": "0.11 eV, of values near zero (0.03 eV without RPBE)", "signs": "differ, but only by RPBE's"}, "rates": {"about": "By transition-state theory, at kT/h over the highest in free energy of the top and the two sides, with no tunnelling, diffusion or count of equivalent paths. Where two fragments meet, a constant is per site, and is to be multiplied by both coverages. The adsorbate's atoms vibrate harmonically on a rigid slab, with imaginary modes and those under 50 cm⁻¹ raised to that, which understates the entropy of what is loosely bound.", "°C": [200, 300, 400], "forward": {"rev-vdW-DF2_zero_point_change_to_the_top_eV": -0.06, "rev-vdW-DF2_prefactor_over_the_top_at_300_°C_per_s": "7.8e+12", "log10_rate_constant_per_s": {"rev-vdW-DF2": [-1.2, 1.3, 3.1], "r²SCAN+rVV10": [-2.2, 0.5, 2.4], "optB88-vdW": [-1.5, 1.0, 2.9], "RPBE": [-1.4, 1.1, 2.9], "range": [1.0, 0.8, 0.7], "range_without_RPBE": [1.0, 0.8, 0.7]}}, "backward": {"rev-vdW-DF2_zero_point_change_to_the_top_eV": -0.03, "rev-vdW-DF2_prefactor_over_the_top_at_300_°C_per_s": "6.7e+12", "log10_rate_constant_per_s": {"rev-vdW-DF2": [-1.8, 0.8, 2.6], "r²SCAN+rVV10": [-3.1, -0.3, 1.7], "optB88-vdW": [-2.1, 0.5, 2.4], "RPBE": [-1.1, 1.3, 3.1], "range": [2.0, 1.6, 1.4], "range_without_RPBE": [1.3, 1.1, 0.9]}}}, "in_rev-vdW-DF2": {"apart": {"CCCC*": "C to 3 Mo (×4)", "C*": "C to 5 Mo", "CCC*": "C to 3 Mo (×3)"}, "along_the_path": {"before": {"eV_against_the_top_on_the_structures_mesh": -0.72, "parting_C3–C4_Å": 1.42, "bonded": "C to 3 Mo (×4)"}, "top": {"eV_against_the_top_on_the_structures_mesh": 0.0, "parting_C3–C4_Å": 1.93, "bonded": "C to 3 Mo (×3); C to 4 Mo"}, "after": {"eV_against_the_top_on_the_structures_mesh": -1.01, "parting_C3–C4_Å": 2.83, "bonded": "C to 3 Mo (×3); C to 5 Mo"}}, "at_the_top": {"bonds_to_the_slab_Å": {"C1–Mo(s)": [2.08, 2.17, 2.2], "C2–Mo(s)": [2.17, 2.3, 2.46], "C3–Mo(s)": [2.12, 2.17, 2.29], "C4–Mo(s)": [2.06, 2.07, 2.17, 2.35]}, "own_bonds_Å": {"C1–C2": 1.41, "C2–C3": 1.42, "C3–C4": 1.93}, "bader_charge_e": -2.66, "bader_charges_e": {"C1": -0.72, "C2": -0.44, "C3": -0.55, "C4": -0.95}, "work_function_eV": {"clean": 4.84, "with_it": 5.03}, "d_band_centre_of_the_bonded_atoms_when_clean_eV": -0.21, "largest_move_of_a_slab_atom_Å": 0.33, "wavenumbers_cm-1": "426i 291 332 405 421 443 487 539 546 580 980 1255", "structure_Å": "C1 0.00 0.00 1.37; C2 -0.05 1.40 1.55; C3 -1.04 2.40 1.44; C4 -2.90 2.07 1.04; Mo(s) 1.60 0.78 0.07; Mo(s) -0.24 -1.67 0.16; Mo(s) -1.46 0.83 -0.01; Mo(s) 0.60 3.29 0.12; Mo(s) -2.04 3.68 0.08; Mo(s) -4.07 0.65 0.07; Mo(s) -4.68 3.28 0.09"}}, "run_times": ["a search for a fragment's poses with the learned potential PET-MAD (68 atoms): 331 s on 16 vCPUs (Intel Xeon).", "a search for a step's saddles with the learned potential PET-MAD (68 atoms): 189 s on 16 vCPUs (AMD EPYC).", "rev-vdW-DF2 search for a saddle and its ends in our DFT code, with the learned potential PET-MAD choosing the steps (68 atoms): 1,081 s on 16 vCPUs (Intel Xeon).", "rev-vdW-DF2 relaxation of a slab in our DFT code (64 atoms): 29 s on 16 vCPUs (AMD EPYC).", "rev-vdW-DF2 single point on a slab in our DFT code, with a search for lower electronic states, 3 runs (64 to 68 atoms): 19 to 296 s each on 16 vCPUs (AMD EPYC).", "r²SCAN+rVV10 single point on a slab in our DFT code, with a search for lower electronic states, 2 runs (64 to 68 atoms): 123 to 387 s each on 16 vCPUs (AMD EPYC).", "optB88-vdW single point on a slab in our DFT code, with a search for lower electronic states, 2 runs (64 to 68 atoms): 37 to 52 s each on 16 vCPUs (AMD EPYC).", "RPBE single point on a slab in our DFT code, with a search for lower electronic states, 2 runs (64 to 68 atoms): 32 to 38 s each on 16 vCPUs (AMD EPYC).", "searches for saddles and their ends with a learned potential, and not DFT (68 atoms): 18 s on one shared H100.", "rev-vdW-DF2 force constants of an adsorbate by finite differences in our DFT code (68 atoms): 383 s on 16 vCPUs (AMD EPYC)."]}